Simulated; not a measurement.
{"series": "Fe adatoms on metals' fcc (100) faces", "what_changes": "the substrate's metal", "about": "These values are gathered from the members' own records, and the series may have further members that aren't given here. A pair of members is compared in the methods that have both. The methods disagree on it if two put it in opposite orders, each by more than any stated margin, and it's otherwise too close to tell if one is within that margin. Signs are counted likewise. A percentage is null where the mean size is within the margin. Agreement between methods doesn't show that they're right.", "quantities": [{"quantity": "barrier for hopping, in the easiest direction, in eV", "methods_and_checks": ["Plane-wave PAW in the DFT code. Sites and paths were searched on a learned potential that was corrected to each member's first method, and were converged in every semilocal one, while any hybrid's values are single points. A barrier for hopping is the highest saddle on the lowest route that was found from the adatom's lowest site to a copy of it, less that site's energy. On flat faces, mostly of metals, r²SCAN+rVV10's barriers have a median error of 26% against 87 measurements, which misses our mark of 20%."], "members": [{"member": "fcc Co(100)", "note": "Its own record lists a doubt.", "RPBE": 0.612, "r²SCAN+rVV10": 0.559}, {"member": "Ni(100)", "RPBE": 0.701, "r²SCAN+rVV10": 0.728}, {"member": "Cu(100)", "r²SCAN+rVV10": 0.547, "PBEsol": 0.697, "RPBE": 0.524}, {"member": "Rh(100)", "note": "Its own record lists a doubt.", "r²SCAN+rVV10": 0.933, "PBEsol": 0.909, "RPBE": 0.8}, {"member": "Pd(100)", "note": "Its own record lists a doubt.", "PBEsol": 1.138, "r²SCAN+rVV10": 1.154, "RPBE": 1.014}, {"member": "Ag(100)", "r²SCAN+rVV10": 0.609, "PBEsol": 0.791, "RPBE": 0.58}, {"member": "Ir(100)", "r²SCAN+rVV10": 1.085, "PBEsol": 1.045, "RPBE": 0.924}, {"member": "Pt(100)", "r²SCAN+rVV10": 1.295, "PBEsol": 1.236, "RPBE": 1.103}, {"member": "Au(100)", "r²SCAN+rVV10": 1.025, "PBEsol": 1.176, "RPBE": 0.993}], "agreement": {"margin": 0.02, "r²SCAN+rVV10 against RPBE": {"on_each_member's_sign": {"agree": 9, "disagree": 0}, "on_each_pair's_order": {"agree": 33, "disagree": 2, "too_close_to_tell": 1}, "mean_difference": 0.076, "mean_absolute_difference_as_percent_of_the_mean_size": 10.9, "mean_absolute_difference_in_changes_between_members_as_percent_of_their_mean_size": 37.5}, "PBEsol against RPBE": {"on_each_member's_sign": {"agree": 7, "disagree": 0}, "on_each_pair's_order": {"agree": 20, "disagree": 1}, "mean_difference": 0.151, "mean_absolute_difference_as_percent_of_the_mean_size": 17.8, "mean_absolute_difference_in_changes_between_members_as_percent_of_their_mean_size": 17.1}}}, {"quantity": "adsorption energy, in eV", "methods_and_checks": ["Plane-wave PAW in the DFT code. Sites and paths were searched on a learned potential that was corrected to each member's first method, and were converged in every semilocal one, while any hybrid's values are single points. An adsorption energy is from the clean slab and the free atom, and is negative where the atom binds. Against 26 measured adsorption energies of metal atoms, nearly all on metals, r²SCAN+rVV10's median error is 26% (0.53 eV; always guessing the measured median gives 15%), and it binds too strongly in 21. That misses our mark of 10%."], "members": [{"member": "fcc Co(100)", "note": "Its own record lists a doubt.", "RPBE": -3.72, "r²SCAN+rVV10": -3.973}, {"member": "Ni(100)", "RPBE": -3.837, "r²SCAN+rVV10": -4.544}, {"member": "Cu(100)", "r²SCAN+rVV10": -3.173, "PBEsol": -3.566, "RPBE": -2.491}, {"member": "Rh(100)", "note": "Its own record lists a doubt.", "r²SCAN+rVV10": -4.922, "PBEsol": -5.314, "RPBE": -4.118}, {"member": "Pd(100)", "note": "Its own record lists a doubt.", "PBEsol": -5.267, "r²SCAN+rVV10": -4.876, "RPBE": -4.069}, {"member": "Ag(100)", "r²SCAN+rVV10": -2.619, "PBEsol": -3.004, "RPBE": -2.03}, {"member": "Ir(100)", "r²SCAN+rVV10": -5.511, "PBEsol": -5.842, "RPBE": -4.643}, {"member": "Pt(100)", "r²SCAN+rVV10": -5.677, "PBEsol": -5.914, "RPBE": -4.712}, {"member": "Au(100)", "r²SCAN+rVV10": -3.787, "PBEsol": -4.122, "RPBE": -3.065}], "agreement": {"margin": 0.02, "all methods": {"on_each_member's_sign": {"agree": 9, "disagree": 0}, "on_each_pair's_order": {"agree": 36, "disagree": 0}}, "r²SCAN+rVV10 against RPBE": {"on_each_member's_sign": {"agree": 9, "disagree": 0}, "on_each_pair's_order": {"agree": 36, "disagree": 0}, "mean_difference": -0.711, "mean_absolute_difference_as_percent_of_the_mean_size": 19.6, "mean_absolute_difference_in_changes_between_members_as_percent_of_their_mean_size": 20.5}, "PBEsol against RPBE": {"on_each_member's_sign": {"agree": 7, "disagree": 0}, "on_each_pair's_order": {"agree": 21, "disagree": 0}, "mean_difference": -1.13, "mean_absolute_difference_as_percent_of_the_mean_size": 31.4, "mean_absolute_difference_in_changes_between_members_as_percent_of_their_mean_size": 8.1}}}, {"quantity": "barrier for exchange with a surface atom, in eV", "methods_and_checks": ["Plane-wave PAW in the DFT code. Sites and paths were searched on a learned potential that was corrected to each member's first method, and were converged in every semilocal one, while any hybrid's values are single points. In an exchange the adatom takes a surface atom's place, and that atom becomes the adatom. On flat faces, mostly of metals, r²SCAN+rVV10's barriers have a median error of 26% against 87 measurements, which misses our mark of 20%."], "members": [{"member": "Ni(100)", "RPBE": 1.063, "r²SCAN+rVV10": 1.21}, {"member": "Cu(100)", "r²SCAN+rVV10": 0.826, "PBEsol": 0.779, "RPBE": 0.612}, {"member": "Rh(100)", "note": "Its own record lists a doubt.", "r²SCAN+rVV10": 1.357, "PBEsol": 1.363, "RPBE": 1.159}, {"member": "Pd(100)", "note": "Its own record lists a doubt.", "PBEsol": 0.67, "r²SCAN+rVV10": 0.696, "RPBE": 0.515}, {"member": "Ag(100)", "r²SCAN+rVV10": 0.443, "PBEsol": 0.499, "RPBE": 0.268}, {"member": "Ir(100)", "r²SCAN+rVV10": 1.498, "PBEsol": 1.5, "RPBE": 1.265}, {"member": "Pt(100)", "r²SCAN+rVV10": 0.682, "PBEsol": 0.707, "RPBE": 0.492}, {"member": "Au(100)", "r²SCAN+rVV10": 0.259, "PBEsol": 0.291, "RPBE": 0.121}], "agreement": {"margin": 0.02, "r²SCAN+rVV10 against RPBE": {"on_each_member's_sign": {"agree": 8, "disagree": 0}, "on_each_pair's_order": {"agree": 27, "disagree": 0, "too_close_to_tell": 1}, "mean_difference": 0.184, "mean_absolute_difference_as_percent_of_the_mean_size": 26.9, "mean_absolute_difference_in_changes_between_members_as_percent_of_their_mean_size": 7.6}, "PBEsol against RPBE": {"on_each_member's_sign": {"agree": 7, "disagree": 0}, "on_each_pair's_order": {"agree": 20, "disagree": 1}, "mean_difference": 0.197, "mean_absolute_difference_as_percent_of_the_mean_size": 31.1, "mean_absolute_difference_in_changes_between_members_as_percent_of_their_mean_size": 7.7}}}]}